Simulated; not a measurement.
{"formula": "VPd6Te", "space_group": "P4/mmm", "property": "orbital make-up of the electronic states", "method": {"name": "r²SCAN, with Löwdin's projections of the states", "program": "our DFT code", "known_error": "In our tests on 61 crystals, our DFT code and VASP agreed within 0.05 eV on a centre and 1 point on a share nine times in ten, but another choice of orbitals often changes a share by 10 to 60% of itself, and typically moves a centre by 0.1 eV, or by 0.3 for an early metal's d and 0.7 for a metal's p."}, "notes": ["Our DFT code projects the states on free atoms' orbitals, made orthogonal by Löwdin's method, and our own script averages over energy, so counts and shares are approximate.", "A shell's centre is the mean energy of the middle 80% of its filled states, over all its element's atoms, and its marks are the means around their 10% and 90% points. Its count includes its share of the bonds, so a formally empty shell has one too.", "Energies are from the Fermi level, and states are counted down to −12 eV, or −17 for V 3d, Te 5s and Te 5p. A shell may have gaps between its marks, so its centre is a mean and needn't be a level. Weight in a distant band can pull a mark far out, and the centre too.", "Densities of states are of both spins, and are converged to about 5%, except beside narrow peaks and in dips. Those at the Fermi level are averaged over about 0.1 eV, so beside a steep edge they take in its tail.", "The rest of the states lies in shells that aren't named, such as most elements' outer s, or in no orbital, as between the atoms. Most metals' empty p shells aren't projected on, so their neighbours' counts and shares take in part of that weight.", "These states are calculated without spin–orbit coupling, which would split Te 5p.", "The remaining notes are on the crystal's structure and ground state.", "r²SCAN can give a metal moments that are too large, or that the real one lacks, and can choose the wrong order."], "caution": "The crystal's structure or ground state is in some doubt; see the notes after the results.", "values": {"filled_shells": {"V 3d": {"electrons_per_atom": 3.6, "centre_eV": -1.91, "lower_mark_eV": -4.5, "upper_mark_eV": -0.2}, "Pd 4d": {"electrons_per_atom": 9.3, "centre_eV": -2.89, "lower_mark_eV": -4.8, "upper_mark_eV": -1.0}, "Te 5s": {"electrons_per_atom": 1.8, "centre_eV": -12.33, "lower_mark_eV": -13.5, "upper_mark_eV": -3.7}, "Te 5p": {"electrons_per_atom": 3.9, "centre_eV": -5.05, "lower_mark_eV": -6.9, "upper_mark_eV": -0.8}}, "states_at_the_fermi_level_per_eV_per_atom": 0.74, "mean_states_per_eV_per_atom_in_ranges_from_the_fermi_level": {"−1.5 to 0 eV": 1.03, "−0.3 to 0 eV": 0.99, "0 to 0.3 eV": 0.71, "0 to 1.5 eV": 0.54}, "shares_at_the_fermi_level_percent": {"Pd 4d": 48, "V 3d": 26, "Te 5p": 16, "Te 5s": 1, "the rest": 9}, "states_at_the_fermi_level_per_eV_per_atom_of_its_element": {"V 3d": 1.55, "Pd 4d": 0.48, "Te 5s": 0.032, "Te 5p": 0.96}}, "structure": {"cell": {"a": 3.959, "c": 7.997}, "sites": [["V", "1a", 0, 0, 0], ["Pd", "1c", 0.5, 0.5, 0], ["Pd", "1d", 0.5, 0.5, 0.5], ["Pd", "4i", 0, 0.5, 0.2336], ["Te", "1b", 0, 0, 0.5]], "relaxed_in": "r²SCAN", "starting_structure": "a calculated one from the Alexandria database"}, "ground_state": {"method": "r²SCAN", "program": "our DFT code", "energy_above_hull_meV_per_atom": 54, "magnetic_order": "antiferromagnetic", "kind_of_order_is_decided_in_this_method": false}, "notes_on_the_results": {"notes": ["Within 1.5 eV of the Fermi level the density of states, per eV and atom and averaged over about 0.1 eV, is highest (1.48) at the lower end of that range. Within 1.5 eV of the Fermi level it is lowest (0.30) at +1.35 eV.", "The remaining notes are on the crystal's structure and ground state.", "The magnetic order is undecided, since the lowest states are too close to rank with confidence."]}, "run_times": {"this_property": ["Our DFT code, r²SCAN single point with density of states (16 atoms, 245 k-points, 1,296-point k-mesh for the density of states, spin-polarised): 97 s on 16 vCPUs (AMD EPYC)."]}}